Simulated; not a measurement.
{"formula": "BaAgBiSe3", "space_group": "P2_1/m", "property": "orbital make-up of the electronic states", "method": {"name": "r²SCAN+rVV10, with Löwdin's projections of the states", "program": "our DFT code", "known_error": "In our tests on 61 crystals, our DFT code and VASP agreed within 0.05 eV on a centre and 1 point on a share nine times in ten, but another choice of orbitals often changes a share by 10 to 60% of itself, and typically moves a centre by 0.1 eV, or by 0.3 for an early metal's d and 0.7 for a metal's p."}, "notes": ["Our DFT code projects the states on free atoms' orbitals, made orthogonal by Löwdin's method, and our own script averages over energy, so counts and shares are approximate.", "A shell's centre is the mean energy of the middle 80% of its filled states, over all its element's atoms, and its marks are the means around their 10% and 90% points. Its count includes its share of the bonds, so a formally empty shell has one too.", "Energies are from the valence-band top, and states are counted down to −12 eV, or −17 for Ba 5p, Bi 6s, Bi 6p and Se 4p. A shell may have gaps between its marks, so its centre is a mean and needn't be a level. Weight in a distant band can pull a mark far out, and the centre too.", "The shares of the highest filled and the lowest empty state are means over any states that are degenerate with them. Those within 0.3 eV can differ, since a flatter band nearby can outweigh that state.", "The rest of the states lies in shells that aren't named, such as most elements' outer s, or in no orbital, as between the atoms. Most metals' empty p shells aren't projected on, so their neighbours' counts and shares take in part of that weight.", "The empty d shell of Ba is projected on for the shares, and not for the counts.", "The d shell of Ba is wide enough to take in part of the neighbours' states, so its weight in the filled states can be too high.", "These states are calculated without spin–orbit coupling, which would split Ba 5p, Bi 6p and Se 4p.", "The remaining notes are on the crystal's structure and ground state.", "r²SCAN+rVV10 puts Cu's and Ag's filled d levels too high, so such a compound's gap is typically 0.6 to 1.1 eV too narrow, and can close.", "With spin–orbit coupling a gap in r²SCAN+rVV10 is usually too narrow, so it needn't be nearer the real one than the gap without."], "structure": {"cell": {"a": 8.703, "b": 4.304, "c": 9.486, "beta": 105.05}, "sites": [["Ag", "2e", 0.0828, 0.25, 0.0867], ["Ba", "2e", 0.2004, 0.25, 0.7516], ["Bi", "2e", 0.6769, 0.25, 0.6541], ["Se", "2e", 0.1002, 0.25, 0.3778], ["Se", "2e", 0.5547, 0.25, 0.3395], ["Se", "2e", 0.7536, 0.25, 0.9782]], "relaxed_in": "r²SCAN+rVV10", "starting_structure": "a calculated one from the Alexandria database"}, "values": {"filled_shells": {"Ag 4d": {"electrons_per_atom": 9.9, "centre_eV": -3.67, "lower_mark_eV": -4.6, "upper_mark_eV": -1.8}, "Ba 5p": {"electrons_per_atom": 6.0, "centre_eV": -12.94, "lower_mark_eV": -13.6, "upper_mark_eV": -12.1}, "Bi 6s": {"electrons_per_atom": 2.0, "centre_eV": -10.37, "lower_mark_eV": -13.5, "upper_mark_eV": -3.6}, "Bi 6p": {"electrons_per_atom": 2.3, "centre_eV": null, "lower_mark_eV": null, "upper_mark_eV": -2.3}, "Se 4p": {"electrons_per_atom": 4.9, "centre_eV": -2.23, "lower_mark_eV": -4.4, "upper_mark_eV": -0.7}}, "shares_within_0.3_eV_of_the_valence_band_top_percent": {"Se 4p": 73, "Ag 4d": 20, "Ba 5d": 5, "the rest": 2}, "shares_within_0.3_eV_of_the_conduction_band_bottom_percent": {"Bi 6p": 58, "Se 4p": 18, "Ba 5d": 4, "the rest": 19}, "shares_of_the_highest_filled_state_percent": {"Se 4p": 73, "Ag 4d": 20, "Ba 5d": 5, "the rest": 1}, "shares_of_the_lowest_empty_state_percent": {"Bi 6p": 59, "Se 4p": 15, "Ba 5d": 3, "Ag 4d": 1, "the rest": 23}}, "ground_state": {"method": "r²SCAN+rVV10", "program": "our DFT code", "energy_above_hull_meV_per_atom": 8, "magnetic_order": "none"}, "notes_on_the_results": {"notes": ["Part of Bi 6p lies far down, among the s bands, which pull its lower mark down to −11.0 eV, and can pull its centre too, which comes out at −4.23 eV, so neither is given as a value.", "The highest energy at which Ba 5p holds most of the states is −12.74 eV, with no empty range between that and the next filled states."]}, "run_times": {"this_property": ["Our DFT code, r²SCAN+rVV10 single point with density of states, 2 runs (12 atoms, 54 k-points, 546-point k-mesh for the density of states): 38 s each on 16 vCPUs (AMD EPYC).", "Of these, the runs added for the analysis of the shells (methods run: r²SCAN+rVV10) used 10 vCPU-minutes.", "Of these, the runs added for the analysis of the band edges (methods run: r²SCAN+rVV10) used 10 vCPU-minutes.", "A calculation may also rest on runs that weren't added for it."]}}